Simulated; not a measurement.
{"formula": "Ag5InTe6", "space_group": "C2/m", "property": "plasma frequency and Fermi velocity", "method": {"name": "r²SCAN+rVV10", "program": "The DFT code and BoltzTraP2 26.3.1", "known_error": "In our tests on 28 metals, its plasma frequencies missed the measured ones by 13% in the median and were mostly too high, most of all in the magnets Fe and FeSn, at 1.7 and 2.6 times the measured."}, "notes": ["BoltzTraP2 interpolated the bands from 4578 irreducible k-points. The sums over the Fermi surface are at 300 K, without spin–orbit coupling. The plasma frequency is Drude's, unscreened. All electrons are taken to have one mean free path λ, which isn't calculated. Correlations that make electrons heavier are left out."], "values": {"plasma_frequency_eV": 3.58, "rms_fermi_velocity_1e5_m_per_s": 5.49, "resistivity_times_mean_free_path_1e-16_ohm_m2": 22.6, "lowest_plasma_frequency_eV": 3.22, "highest_plasma_frequency_eV": 3.85, "resistivity_times_mean_free_path_along_best_axis_1e-16_ohm_m2": 20.1, "resistivity_times_mean_free_path_along_worst_axis_1e-16_ohm_m2": 26.8}, "structure": {"cell": {"a": 7.286, "b": 12.351, "c": 7.2, "beta": 110.24}, "sites": [["Ag", "2a", 0, 0, 0], ["Ag", "4g", 0, 0.342, 0], ["Ag", "4h", 0, 0.1713, 0.5], ["In", "2d", 0, 0.5, 0.5], ["Te", "4i", 0.2195, 0, 0.7346], ["Te", "8j", 0.2286, 0.3308, 0.7614]], "relaxed_in": "r²SCAN+rVV10", "starting_structure": "a calculated one from the Alexandria database"}, "ground_state": {"method": "r²SCAN+rVV10", "program": "dft", "energy_above_hull_meV_per_atom": 50, "magnetic_order": "none"}, "notes_on_the_results": {"notes": ["The plasma frequency is 3.85 eV at 10° from [101], 3.63 along b and 3.22 at 10° from [10−1], with a root mean square of 3.58. On their own k-mesh, these sums have 0.41 states per eV and atom at the Fermi level.", "The resistivity times λ is 20.1 × 10⁻¹⁶ Ω m² at 8° from [101], 21.9 along b and 26.8 at 8° from [10−1], with a harmonic mean of 22.6."]}, "run_times": {"this_property": ["r²SCAN+rVV10 single point with band energies, 14 runs (12 atoms, 160 k-points): from 15 s (bands at 205 k-points) to 2.2 min (bands at 915 k-points) on 16 vCPUs, summing to 14 min.", "BoltzTraP2, band interpolation and Boltzmann transport, 4 runs (12 atoms, 5 bands): from 5 s (84 irreducible k-points) to 16 s (1,550 irreducible k-points) on 4 vCPUs (AMD EPYC), summing to 35 s.", "BoltzTraP2, band interpolation and Boltzmann transport (12 atoms, 5 bands, 4,578 irreducible k-points): 47 s on 32 vCPUs (Intel Xeon).", "Together these used 4.1 vCPU-hours."]}}